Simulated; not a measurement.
{"material": "amorphous Ge₂₂Sb₂₀S₃₉Se₁₉", "family": "infrared chalcogenide glasses", "design": {"base": "S", "second": "Sb", "second_percent": 20, "third": "Ge", "third_percent": 22, "fourth": "Se", "fourth_percent": 19}, "nominal_atomic_percent": {"Ge": 22.0, "S": 39.0, "Sb": 20.0, "Se": 19.0}, "method": "One cell of this glass, which learned potentials quenched from the melt and DFT then relaxed. One cell's values scatter about the glass's. The melts were cooled under a load, which was chosen to bring six trial glasses near their measured densities. So fast a quench leaves more disorder than a real glass has, and the composition may really crystallise or unmix. VASP then calculated the cells in r²SCAN+rVV10 at one k-point, without spin. A cell counts as relaxed if no force is over 0.15 eV/Å. A learned potential proposes how the ions follow a strain or a field, and directions in which it slides are pinned. That can leave one cell's modulus a fifth too high. The moduli are Voigt's averages, an upper bound. Neighbours are counted within 0.4 Å of the sum of their covalent radii but not across four-membered rings, and their means are over the atoms. The mean bond length averages each kind of bond's median. The formation energy is from the elements' crystals and molecules, whose runs had their own cutoff and k-meshes, with no correction. The electrons' responses are plain r²SCAN's. The spectrum is of independent electrons on a finer mesh, with the empty bands raised by HSE06's shift. Tauc's line is fitted where α is 100,000 to 400,000 per cm. The index is at 1550 nm, from that spectrum alone. The index leaves out the defects' absorption, below the Tauc gap or under 0.25 eV in r²SCAN. A nearly gapless cell's index can be a fifth from the others'.", "check_against_measurements": {"summary": "Against measurements on chalcogenide films and glasses, this method's mean error, and its root-mean-square error in a change, were: density 3% low and 4% (32 cases, and 1 with no value); Young's modulus 14% low and 20% (32 cases); index 7% high and 11% (18 cases); dielectric constant κ 4% high and 24% (8 cases, and 2 with no value); Tauc gap 22% low and 29% (27 cases). Over amorphous materials of all sorts, they were 1% high and 2% for 50 bond lengths, and 1% high and 13% for 53 coordination numbers. Between like materials the Tauc gap did no better than predicting no change. There were too few cases to judge dielectric constant κ. No formation energy or thermal conductivity was compared.", "properties": {"density": {"bar": "met", "least_change_taken_as_resolved": "10%"}, "Young's modulus": {"bar": "missed, with an error in a change of 20%, against a bar of 13% and 44% for predicting no change", "least_change_taken_as_resolved": "22%"}, "refractive index": {"bar": "missed, with an error in a change of 11%, against a bar of 3.5% and 22% for predicting no change", "least_change_taken_as_resolved": "13%"}, "mean bond length": {"bar": "missed, with an error in a change of 2.7% among films, against a bar of 2% and 22% for predicting no change", "least_change_taken_as_resolved": "4%"}, "mean coordination number": {"bar": "missed, with an error in a change of 13% (15% among films), against a bar of 10% and 69% for predicting no change", "least_change_taken_as_resolved": "17%"}}, "failed": {"Tauc gap, between like materials": "an error in a change of 29%, against a bar of 9% and 24% for predicting no change"}}, "atoms_in_the_cell": {"Ge": 22, "S": 39, "Sb": 20, "Se": 19}, "density_g_per_cm3": 4.044, "youngs_modulus_gpa": 22.164, "mean_coordination": 2.68, "mean_bond_length_angstrom": 2.426, "formation_energy_ev_per_atom": -0.2, "bulk_modulus_gpa": 15.311, "shear_modulus_gpa": 8.804, "failures": [], "structure_from_the_learned_potential": {"cubic_cell_side_angstrom": 14.056, "positions_angstrom": {"Ge": [[6.385, 9.633, 14.047], [0.191, 9.806, 10.41], [6.28, 5.936, 13.761], [5.65, 2.44, 12.64], [3.915, 4.976, 13.947], [9.138, 11.3, 4.181], [7.931, 13.159, 9.771], [9.702, 6.297, 0.289], [7.989, 6.277, 7.883], [8.995, 0.608, 12.8], [11.047, 4.451, 8.021], [12.094, 6.994, 0.155], [10.891, 1.473, 10.006], [8.055, 3.161, 1.68], [2.182, 6.31, 5.7], [2.469, 1.411, 8.809], [3.736, 11.667, 0.538], [11.169, 9.34, 2.861], [12.499, 0.483, 13.06], [10.285, 13.034, 7.247], [1.076, 7.036, 12.735], [4.559, 7.211, 7.168]], "S": [[12.481, 9.284, 0.643], [10.622, 0.529, 0.257], [0.75, 1.21, 7.404], [13.021, 6.396, 12.271], [5.982, 8.643, 12.078], [5.904, 11.788, 0.052], [3.858, 2.696, 13.935], [8.474, 2.155, 3.633], [1.689, 8.24, 10.929], [3.539, 11.556, 2.728], [10.177, 1.08, 7.95], [5.331, 0.589, 3.69], [9.761, 11.685, 8.886], [3.014, 13.367, 13.333], [6.471, 1.194, 7.075], [0.308, 9.622, 8.184], [2.466, 6.922, 7.851], [2.865, 9.975, 13.475], [5.329, 8.438, 1.549], [8.559, 12.685, 12.015], [9.263, 2.246, 11.322], [6.686, 4.28, 12.108], [4.393, 6.068, 5.242], [9.021, 4.615, 8.949], [2.398, 5.236, 12.178], [7.121, 11.046, 3.267], [3.607, 3.251, 8.361], [11.157, 3.437, 6.091], [12.164, 13.954, 10.908], [9.794, 9.456, 5.19], [10.706, 11.542, 2.594], [1.775, 1.424, 10.961], [13.661, 1.372, 3.48], [2.82, 3.161, 4.285], [8.601, 9.581, 0.05], [0.87, 11.849, 10.926], [12.134, 3.305, 9.637], [13.396, 6.391, 1.87], [5.491, 1.067, 10.885]], "Sb": [[0.439, 4.293, 5.571], [6.233, 2.493, 4.886], [0.57, 3.483, 11.274], [6.68, 8.661, 3.593], [13.24, 9.037, 4.758], [7.381, 10.344, 7.565], [10.005, 5.053, 4.355], [8.413, 8.952, 11.665], [12.055, 9.97, 7.349], [3.116, 0.742, 4.823], [0.748, 3.487, 2.868], [1.405, 7.75, 1.304], [1.121, 11.631, 3.35], [12.42, 6.368, 5.383], [9.201, 7.483, 2.62], [1.548, 0.248, 2.462], [5.974, 2.733, 8.955], [1.004, 12.782, 7.804], [3.225, 11.618, 11.553], [11.491, 11.116, 13.274]], "Se": [[5.83, 6.146, 8.856], [5.025, 9.451, 6.694], [8.907, 8.332, 8.535], [2.894, 5.726, 1.944], [2.202, 11.725, 5.705], [3.499, 13.364, 8.642], [13.557, 12.599, 13.929], [8.71, 13.227, 5.486], [12.357, 12.377, 6.291], [11.968, 9.789, 11.025], [7.154, 1.257, 0.233], [7.813, 5.799, 5.563], [12.196, 6.515, 7.967], [10.098, 3.953, 0.699], [13.505, 2.613, 13.468], [9.27, 6.506, 12.008], [1.721, 8.31, 4.462], [6.408, 4.73, 2.034], [6.395, 11.214, 9.747]]}}, "structure_relaxed_by_dft": {"cubic_cell_side_angstrom": 14.07, "positions_angstrom": {"Ge": [[6.303, 9.631, 14.045], [0.123, 9.712, 10.271], [6.316, 5.976, 13.722], [5.723, 2.449, 12.637], [3.967, 4.972, 13.897], [8.745, 11.415, 4.236], [7.876, 13.254, 9.834], [9.907, 6.385, 0.347], [8.07, 6.267, 8.022], [9.062, 0.616, 12.842], [11.106, 4.495, 8.096], [12.291, 7.118, 0.297], [10.9, 1.463, 9.996], [8.169, 3.241, 1.682], [2.476, 6.338, 5.43], [2.379, 1.403, 8.829], [3.631, 11.709, 0.388], [10.708, 9.301, 3.417], [12.544, 0.441, 13.008], [10.183, 13.046, 7.283], [1.225, 7.143, 12.796], [4.689, 7.101, 7.17]], "S": [[12.67, 9.332, 0.761], [10.716, 0.481, 0.261], [0.653, 1.164, 7.42], [13.145, 6.373, 12.44], [6.006, 8.624, 12.054], [5.799, 11.785, 13.946], [3.945, 2.687, 13.952], [8.558, 2.129, 3.575], [1.661, 8.199, 10.759], [3.499, 11.669, 2.596], [10.071, 1.09, 7.968], [5.327, 0.618, 3.679], [9.699, 11.745, 8.982], [2.949, 13.382, 13.144], [6.313, 1.288, 7.037], [0.183, 9.548, 8.023], [2.518, 6.942, 7.62], [2.665, 10.017, 13.417], [5.173, 8.443, 1.483], [8.533, 12.728, 12.067], [9.314, 2.256, 11.357], [6.742, 4.3, 12.081], [4.695, 5.805, 5.331], [9.14, 4.672, 9.155], [2.487, 5.217, 12.12], [6.768, 11.113, 3.256], [3.505, 3.269, 8.409], [11.009, 3.444, 6.173], [12.136, 13.912, 10.871], [9.268, 9.523, 5.299], [10.434, 11.484, 2.773], [1.679, 1.427, 10.972], [13.712, 1.436, 3.496], [2.903, 3.094, 4.171], [8.516, 9.641, 0.166], [0.755, 11.805, 10.731], [12.235, 3.221, 9.585], [13.525, 6.467, 2.09], [5.462, 1.065, 10.897]], "Sb": [[0.892, 4.203, 5.382], [6.299, 2.554, 4.806], [0.601, 3.57, 11.294], [6.429, 8.69, 3.619], [13.069, 9.112, 4.671], [7.468, 10.355, 7.73], [10.231, 5.136, 4.479], [8.451, 9.05, 11.776], [11.942, 9.915, 7.211], [3.156, 0.665, 4.908], [0.819, 3.466, 2.636], [1.617, 7.773, 1.668], [1.089, 11.595, 3.268], [12.693, 6.406, 5.413], [8.995, 7.405, 2.633], [1.55, 0.233, 2.52], [5.897, 2.769, 8.985], [0.945, 12.743, 7.747], [3.105, 11.535, 11.427], [11.606, 10.981, 13.297]], "Se": [[5.878, 6.119, 8.958], [5.194, 9.337, 6.684], [8.933, 8.323, 8.768], [3.012, 5.589, 1.965], [2.236, 11.764, 5.608], [3.431, 13.367, 8.633], [13.643, 12.553, 13.818], [8.419, 13.259, 5.672], [12.205, 12.392, 6.243], [11.955, 9.67, 11.019], [7.236, 1.323, 0.237], [8.011, 5.941, 5.675], [12.347, 6.513, 8.013], [10.208, 3.999, 0.671], [13.472, 2.602, 13.43], [9.374, 6.606, 12.108], [2.319, 8.364, 4.217], [6.509, 4.799, 2.039], [6.313, 11.286, 9.788]]}}, "run_times": ["melt and quench on a learned NEP in LAMMPS, and an anneal on PET-MAD-S 1.6, 6 runs (100 atoms): 959 to 1,001 s each on 4 vCPUs (AMD EPYC).", "r²SCAN+rVV10 relaxation in VASP, 6 runs (100 atoms): 412 to 3,378 s each on 16 vCPUs (AMD EPYC, Intel Xeon).", "r²SCAN response to a field in VASP, 4 runs (100 atoms): 1,427 to 3,302 s each on 16 vCPUs (AMD EPYC).", "r²SCAN+rVV10 force constants in VASP, 4 runs (100 atoms): 411 to 780 s each on 16 vCPUs (AMD EPYC, Intel Xeon).", "r²SCAN+rVV10 elastic constants in VASP, 5 runs (100 atoms): 642 to 1,162 s each on 16 vCPUs (AMD EPYC, Intel Xeon).", "HSE06 levels in VASP, 4 runs (100 atoms): 145 to 196 s each on 16 vCPUs (AMD EPYC, Intel Xeon).", "r²SCAN optical spectrum in VASP, 4 runs (100 atoms): 452 to 703 s each on 16 vCPUs (AMD EPYC, Intel Xeon).", "r²SCAN+rVV10 elastic constants in VASP, with no result: 233 s on 16 vCPUs (AMD EPYC)."]}